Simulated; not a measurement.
{"formula": "MnPd5Al", "space_group": "P4/mmm", "property": "plasma frequency and Fermi velocity", "method": {"name": "r²SCAN", "program": "The DFT code and BoltzTraP2 26.3.1", "known_error": "In our tests on 28 metals, its plasma frequencies missed the measured ones by 13% in the median and were mostly too high, most of all in the magnets Fe and FeSn, at 1.7 and 2.6 times the measured."}, "notes": ["BoltzTraP2 interpolated the bands from 1598 irreducible k-points. The sums over the Fermi surface are at 300 K, without spin–orbit coupling. The plasma frequency is Drude's, unscreened. All electrons are taken to have one mean free path λ, which isn't calculated. Correlations that make electrons heavier are left out.", "These are the figures of the magnetic order that is given, and can change much with that order.", "The remaining notes are on the crystal's structure and ground state.", "r²SCAN can give a metal moments that are too large, or that the real one lacks, and can choose the wrong order."], "structure": {"cell": {"a": 3.99, "c": 6.785}, "sites": [["Mn", "1a", 0, 0, 0], ["Pd", "1c", 0.5, 0.5, 0], ["Pd", "4i", 0, 0.5, 0.2819], ["Al", "1d", 0.5, 0.5, 0.5]], "relaxed_in": "r²SCAN", "starting_structure": "a calculated one from the Alexandria database"}, "values": {"plasma_frequency_eV": 3.83, "rms_fermi_velocity_1e5_m_per_s": 4.75, "resistivity_times_mean_free_path_1e-16_ohm_m2": 18.3, "lowest_plasma_frequency_eV": 3.66, "highest_plasma_frequency_eV": 3.92, "resistivity_times_mean_free_path_along_best_axis_1e-16_ohm_m2": 17.7, "resistivity_times_mean_free_path_along_worst_axis_1e-16_ohm_m2": 19.7}, "ground_state": {"method": "r²SCAN", "program": "dft", "energy_above_hull_meV_per_atom": 88, "magnetic_order": "antiferromagnetic"}, "notes_on_the_results": {"notes": ["The plasma frequency is 3.92 eV in the ab plane and 3.66 along c, with a root mean square of 3.83. On their own k-mesh, these sums have 0.38 states per eV and atom at the Fermi level.", "The resistivity times λ is 17.7 × 10⁻¹⁶ Ω m² in the ab plane and 19.7 along c, with a harmonic mean of 18.3."]}, "run_times": {"this_property": ["r²SCAN single point with band energies, 14 runs (14 atoms, 400 k-points, spin-polarised): from 15 s (bands at 45 k-points) to 79 s (bands at 320 k-points) on 16 vCPUs, summing to 9.8 min.", "BoltzTraP2, band interpolation and Boltzmann transport, 5 runs (14 atoms): from 9 s (18 bands, 45 irreducible k-points) to 23 s (20 bands, 1,598 irreducible k-points) on 4 vCPUs (AMD EPYC), summing to 63 s.", "Together these used 2.7 vCPU-hours."]}}